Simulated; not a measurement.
{"formula": "NaMn2Mo2O10H3", "space_group": "C2/m", "property": "magnetic ordering temperature, exchange couplings and magnons", "method": {"name": "r²SCAN+U (U = 1.7 eV on Mn and 2.7 eV on Mo) fit to collinear orders' energies, with a classical Monte Carlo", "program": "The DFT code and UppASD 6.0.2", "known_error": "On oxides and fluorides with a U it was mostly too low, and came within a quarter of the measured ordering temperature for 7 of 9 in our first test but only 1 of 11 in a second, where it gave 0.1 to 2 times the measured one, and it was far too high for a ferromagnetic iodide."}, "notes": ["The couplings are from the energies of collinear orders, with the relaxed crystal held. 14 runs were made, in cells of up to 36 atoms. The k-meshes have 24 to 48 points.", "The Curie–Weiss temperature is much rougher than an ordering temperature, and can have the wrong sign where couplings compete.", "A coupling's neighbours are the number of such pairs that an atom of its first site has, on average.", "With the same couplings, quantum spins S would have mean-field and Curie–Weiss temperatures (S + 1)/S times as large as these classical ones.", "With a U the couplings and magnons may still be too strong. Classical spins order too low, which can hide that in the temperature.", "The remaining notes are on the crystal's structure and ground state.", "In our tests on oxides of divalent Mn or Ni, the gap in r²SCAN with a U was mostly too narrow, by up to 1.8 eV.", "r²SCAN+U can choose the wrong magnetic order, or give one to a crystal that really has none."], "caution": "Some of these results are doubtful; see the notes after them.", "structure": {"cell": {"a": 9.473, "b": 6.529, "c": 7.679, "beta": 115.97}, "sites": [["Na", "2a", 0, 0, 0], ["Mn", "4f", 0.25, 0.25, 0.5], ["Mo", "4i", 0.4149, 0, 0.2057], ["O", "4i", 0.142, 0, 0.5825], ["O", "4i", 0.2573, 0, 0.9774], ["O", "4i", 0.3306, 0, 0.3778], ["O", "8j", 0.0337, 0.2804, 0.2353], ["H", "2c", 0, 0, 0.5], ["H", "4i", 0.1737, 0, 0.7223]], "relaxed_in": "r²SCAN+U (U = 1.7 eV on Mn and 2.7 eV on Mo)", "starting_structure": "a calculated one from the Materials Project"}, "values": {"neel_temperature_K": 9.8, "mean_field_temperature_K": 26, "curie_weiss_temperature_K": -20, "model_keeps_the_order": true, "magnon_bandwidth_meV": 3.2, "fastest_magnon_speed_km_per_s": 1.7, "mean_spins_with_what_they_induce_μB": {"Mn": 5.0}, "chief_couplings": [{"pair": "Mn–Mn", "distance_Å": 3.26, "neighbours": 2, "spins": "parallel", "J_meV": 0.47}, {"pair": "Mn–Mn", "distance_Å": 4.74, "neighbours": 2, "spins": "opposed", "J_meV": -2.53}, {"pair": "Mn–Mn", "distance_Å": 5.75, "neighbours": 2, "spins": "opposed", "J_meV": -0.49}, {"pair": "Mn–Mn", "distance_Å": 6.53, "neighbours": 2, "spins": "parallel", "J_meV": -0.08}]}, "ground_state": {"method": "r²SCAN+U", "program": "dft", "energy_above_hull_meV_per_atom": 0, "magnetic_order": "antiferromagnetic"}, "notes_on_the_results": {"notes": ["They are fitted to E = −Σ J e·e over pairs of unit vectors, so a positive J favours parallel spins. There are 6 couplings, out to 7.0 Å, which take in those of longer bonds. Of the couplings, 2 are too small to tell from none, and taken as none. The fit misses the energies by 0.03 meV per spin, where those energies span 6.1 meV per spin.", "All of one atom's couplings add up to: Mn +6.81 meV. In such a sum each counts as positive where it favours this order. In the model, parallel spins lie 6.0 meV per spin above this order, with the structure held.", "In the model this order is stable against every small turn, so no spiral, canting or other order lies lower.", "In one direction its order has next to no stiffness, since its layers or chains are hardly coupled or since couplings cancel, and a lone layer or chain of such spins never quite orders. So the Monte Carlo's figure is only an estimate: the temperature at which the order spreads across the finite sample that was simulated, or across one of its layers. Whether and where the real crystal orders would depend on its anisotropy and on quantum fluctuations, which are left out.", "The magnons are from linear spin-wave theory without anisotropy. The long waves' speed in the slowest direction couldn't be settled."]}, "run_times": {"this_property": ["r²SCAN+U single point, 13 runs (spin-polarised): from 9 s (18 atoms, 48 k-points) to 38 s (36 atoms, 24 k-points) on 16 vCPUs (Intel Xeon), summing to 3.8 min.", "r²SCAN+U single point (18 atoms, 48 k-points, spin-polarised): 21 s on 4 vCPUs (Intel Xeon).", "UppASD, classical Heisenberg Monte Carlo temperature scan with the model's ground state and spin waves (4 spins and 16 couplings per cell, supercells of some thousands of spins): 19 s on 16 vCPUs (Intel Xeon).", "Together these used 67 vCPU-minutes."]}}